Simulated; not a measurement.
{"formula": "NiCu6Au", "space_group": "P4/mmm", "property": "Mössbauer parameters", "of": {"nucleus": "197Au"}, "method": {"name": "r²SCAN", "program": "dft", "known_error": "Those of linear gold(I) were 11 to 38% too small, and those of square-planar gold(III) up to 1.9 mm/s off, most of all where the measured one is near zero."}, "notes": ["Spin–orbit coupling is left out, which can move the gradients at and beside Au. In our tests it moved some heavy elements' by next to nothing, and Bi's in Bi₂Se₃ by over half.", "The line was fitted to shifts from −1.47 to +2.45 mm/s, so one outside that range may be further off."], "structure": {"cell": {"a": 3.656, "c": 7.229}, "sites": [["Ni", "1a", 0, 0, 0], ["Cu", "1c", 0.5, 0.5, 0], ["Cu", "1d", 0.5, 0.5, 0.5], ["Cu", "4i", 0, 0.5, 0.2342], ["Au", "1b", 0, 0, 0.5]], "relaxed_in": "r²SCAN", "starting_structure": "a calculated one from the Alexandria database"}, "values": {"sites": {"Au": {"isomer_shift_mm_per_s": null, "quadrupole_splitting_mm_per_s": -0.17, "Vzz_1e21_V_per_m2": -1.64, "asymmetry": 0, "Vzz_axis": "along c"}}}, "ground_state": {"method": "r²SCAN", "program": "dft", "energy_above_hull_meV_per_atom": 13, "magnetic_order": "none"}, "notes_on_the_results": {"notes": ["The parameters are for atoms at rest. Velocities are for the γ ray of 77.3 keV. The splitting has the sign of eQVzz, for the ground level's tabulated quadrupole moment Q of +547 mb (Stone, IAEA, INDC(NDS)-0833, 2021).", "At Au the isomer shift comes out as +2.68 mm/s.", "By Löwdin's projections in the DFT code, Au's d orbitals hold 9.74 electrons, and dxy + dx²−y² − (dxz + dyz)/2 − dz² is 0.00, with z along the axis of Vzz. These counts move charge from anions to cations, so they compare only between sites with like neighbours, and to about 0.03 electron. A positive imbalance makes Vzz more positive, but uneven p orbitals, which aren't counted, often outweigh it.", "The isomer shift is against a source in Pt, from the density at the nucleus by a straight line that is fitted to the measured shifts of 12 sites. It misses those by nearly a fifth of their range, so the shift isn't given as a value."]}, "run_times": {"this_property": ["r²SCAN single point with electric field gradients (8 atoms, 3,872 k-points): 71 s on 4 vCPUs (Intel Xeon).", "r²SCAN single point with electric field gradients on a coarser k-mesh as a check (8 atoms, 1,960 k-points): 32 s on 4 vCPUs (Intel Xeon).", "r²SCAN single point (8 atoms, 968 k-points): 37 s on 4 vCPUs (AMD EPYC).", "Together these used 9.3 vCPU-minutes."]}}